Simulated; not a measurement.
{"formula": "Ta4GeP", "space_group": "P4/mcc", "property": "electric field gradients and quadrupole couplings", "method": {"name": "r²SCAN", "program": "dft", "known_error": "In our tests on 74 crystals, 83 quadrupole couplings of various elements lay typically 10% from the measured ones, and within 25% four times in five, though small ones can be far off."}, "notes": ["The gradients are for atoms at rest. Vzz is the tensor's principal value of largest size. A coupling is the size of eQVzz/h, for the isotope's tabulated quadrupole moment Q (Stone, IAEA, INDC(NDS)-0833, 2021).", "Spin–orbit coupling is left out, which can move the gradients at and beside Ta. In our tests it moved some heavy elements' by next to nothing, and Bi's in Bi₂Se₃ by over half."], "caution": "Some of these results are doubtful; see the notes after them.", "values": {"sites": {"Ta": {"Vzz_1e21_V_per_m2": -15.7, "asymmetry": 0.49, "isotope": "181Ta", "quadrupole_coupling_size_MHz": 1200, "highest_NQR_line_MHz": 251}, "Ge": {"Vzz_1e21_V_per_m2": 11.9, "asymmetry": 0.0, "Vzz_axis": "along c (towards a neighbouring Ge)", "isotope": "73Ge", "quadrupole_coupling_size_MHz": 56.3, "highest_NQR_line_MHz": 9.38}, "P": {"Vzz_1e21_V_per_m2": 6.42, "asymmetry": 0.0}}}, "structure": {"cell": {"a": 6.101, "c": 5.18}, "sites": [["Ta", "8m", 0.1732, 0.3462, 0], ["Ge", "2a", 0, 0, 0.25], ["P", "2c", 0.5, 0.5, 0.25]], "relaxed_in": "r²SCAN", "starting_structure": "a calculated one from the Alexandria database"}, "ground_state": {"method": "r²SCAN", "program": "dft", "energy_above_hull_meV_per_atom": 87, "magnetic_order": "none"}, "notes_on_the_results": {"notes": ["By Löwdin's projections, Ge's p orbital along the axis of Vzz holds 0.86 electrons, and the two across it 1.12 each on average. These counts move charge from anions to cations, so they compare only between sites with like neighbours, and to about 0.03 electron. In our tests such counts followed large changes of a gradient, but not always those of about 10%.", "At Ta and P, a coarser mesh of k-points may change the gradient by up to a quarter, or by 0.04 × 10²¹ V/m² where it is small."]}, "run_times": {"this_property": ["r²SCAN single point with electric field gradients (12 atoms, 972 k-points): 6 s on 16 vCPUs (AMD EPYC).", "r²SCAN single point with electric field gradients (12 atoms, 432 k-points): 29 s on 4 vCPUs (Intel Xeon).", "r²SCAN single point (12 atoms, 432 k-points): 34 s on 4 vCPUs (Intel Xeon).", "Together these used 5.8 vCPU-minutes."]}}